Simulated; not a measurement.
{"formula": "NH4CH2NS2", "space_group": "Cc", "property": "spin–orbit splittings at the band edges", "method": {"name": "r²SCAN with spin–orbit coupling", "program": "dft", "known_error": "In our tests on 11 semiconductors with no atom heavier than tellurium, r²SCAN's split-off energies were typically 5% under the measured ones (in Carrier and Wei, arXiv:cond-mat/0403409), while its gaps are usually too narrow, and its spin splittings have had only one test against measurement (Sakano et al., arXiv:1205.3005)."}, "notes": ["The bands, and so the gap, were made self-consistent with spin–orbit coupling, with no atom moved.", "Coordinates of k are in the reciprocal axes of the conventional cell.", "The remaining notes are on the crystal's structure and ground state.", "In a crystal of molecules, the gap in r²SCAN+rVV10 was typically 35 to 45% narrower than by G₀W₀ in our tests."], "values": {"r²SCAN_gap_without_the_coupling_eV": 2.92, "r²SCAN_gap_with_the_coupling_eV": 2.92, "valence_top_at": "near k = (0.44, 0.4, −0.48)", "conduction_bottom_at": "zone-boundary point k = (1, 0, 0)", "valence_spin_splitting_meV": 3, "valence_spin_splitting_coefficient_α_eV_Å": "under 0.05", "conduction_spin_splitting_meV": 0, "conduction_spin_splitting_coefficient_α_eV_Å": "under 0.05"}, "structure": {"cell": {"a": 14.846, "b": 9.287, "c": 9.267, "beta": 130.15}, "sites": [["C", "4a", 0, 0.1968, 0], ["C", "4a", 0.085, 0.2559, 0.5474], ["H", "4a", 0.0195, 0.0547, 0.4414], ["H", "4a", 0.0766, 0.1746, 0.2774], ["H", "4a", 0.1713, 0.1577, 0.227], ["H", "4a", 0.1966, 0.4925, 0.0414], ["H", "4a", 0.1976, 0.4264, 0.8738], ["H", "4a", 0.2846, 0.0939, 0.951], ["H", "4a", 0.2933, 0.4444, 0.5151], ["H", "4a", 0.2908, -0.0123, 0.6211], ["H", "4a", 0.3127, 0.3912, 0.1056], ["H", "4a", 0.3792, 0.0405, 0.5791], ["H", "4a", 0.402, 0.1224, 0.1793], ["H", "4a", 0.4133, 0.3105, 0.8588], ["N", "4a", -0.0006, 0.1592, 0.4414], ["N", "4a", 0.0892, 0.1721, 0.1824], ["N", "4a", 0.2504, 0.4655, 0.0103], ["N", "4a", 0.339, 0.0474, 0.0837], ["S", "4a", 0.0263, 0.1884, 0.8455], ["S", "4a", 0.0496, 0.4323, 0.5385], ["S", "4a", 0.2283, 0.196, 0.6839], ["S", "4a", 0.3633, 0.27, 0.4301]], "relaxed_in": "r²SCAN+rVV10", "starting_structure": "a calculated one from the Materials Project"}, "ground_state": {"method": "r²SCAN+rVV10", "program": "dft", "energy_above_hull_meV_per_atom": 35, "magnetic_order": "none"}, "notes_on_the_results": {"notes": ["Without the coupling, neither edge is a threefold level that lies clear of the other bands, so no split-off energy is given.", "Spins at the valence edge: the band's two branches lie 2.5 meV apart. The edge lies 0.075 Å⁻¹ from the zone-boundary point k = (0.5, 0.5, −0.5), where time reversal makes them meet, and under 1 meV higher than the band there. Near that point they have no splitting that is linear in k, or one with a coefficient under 0.05 eV Å. The fit gives about 0.033, which is too small to be resolved here.", "Spins at the conduction edge: the band's two branches lie within 1 meV of each other. Near the zone-boundary point k = (1, 0, 0) they have no splitting that is linear in k, or one with a coefficient under 0.05 eV Å.", "The remaining notes are on the crystal's structure and ground state.", "Another structure of this formula, one from the Materials Project in space group Pca2_1, lies 8 meV per atom below the crystal."]}, "run_times": {"this_property": ["r²SCAN single point, 2 runs (44 atoms): 6 s (24 k-points) and 17 s (96 k-points) on 16 vCPUs (Intel Xeon).", "r²SCAN single point with band energies, 3 runs (44 atoms, 24 k-points): from 13 s (bands at 15 k-points) to 31 s (bands at 73 k-points) on 16 vCPUs (Intel Xeon), summing to 71 s.", "r²SCAN+SOC single point with band energies (44 atoms, 24 k-points, with a search for the band edges over many further k-points): 1.7 min on 16 vCPUs (Intel Xeon).", "Together these used 53 vCPU-minutes."]}}